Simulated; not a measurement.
{"formula": "K2Te3", "space_group": "Pnma", "property": "point defect", "of": {"defect": "Te vacancy", "site": ["Te", "4c", 0.2392, 0.25, 0.7915]}, "method": {"name": "HSE06 supercell at one k-point, with the atoms held where r²SCAN+rVV10 left them after a search in PBEsol, and corrected for its size", "program": "VASP 6.6.1, with our DFT code for the band gap and the permittivities, and pydefect 0.10.1 for the correction", "known_error": "Seven anion vacancies' levels were 0.5 eV from measured ones on average."}, "notes": ["Charges from +2 to −2 were calculated, in a supercell of 60 atoms whose images lie 10.1 Å apart. There, at one mean-value k-point, away from Γ, VASP relaxed 14 defect structures with PBEsol, and then, with r²SCAN+rVV10, the best at each charge that the defect held. A relaxation stops, often at its first step in the second functional, once it is predicted to gain under 4 meV more in the first or 8 meV in the second, and that gain is counted. One that runs out of steps may have up to 50 meV left. The size correction (after Kumagai and Oba) uses a static permittivity of 5 to 20 by axis. Of three sites it is on the one that is lowest at a charge of 0, by 0.07 and 0.43 eV in PBEsol. Its other charges were started only there, and on another site its levels may differ.", "Only the nearest neighbours are listed, so longer bonds may be left out.", "The remaining notes are on the crystal's structure and ground state.", "Without spin–orbit coupling, a narrow gap in r²SCAN+rVV10 of a compound of Sb, Te, Hg or Tl can be too wide as well as too narrow."], "caution": "Some of these results are doubtful; see the notes after them.", "structure": {"cell": {"a": 15.983, "b": 10.077, "c": 4.569}, "sites": [["K", "8d", 0.1232, 0.0296, 0.2199], ["Te", "4c", 0.0169, 0.25, 0.696], ["Te", "4c", 0.2392, 0.25, 0.7915], ["Te", "4c", 0.3767, 0.25, 0.1882]], "relaxed_in": "r²SCAN+rVV10", "starting_structure": "a measured one from the Crystallography Open Database"}, "values": {"host_band_gap_eV": 1.26, "stable_charges": [0, -2], "transition_levels": [{"charges": "0/-2", "above_valence_band_eV": 1.15, "below_conduction_band_eV": 0.12}]}, "ground_state": {"method": "r²SCAN+rVV10", "program": "our DFT code", "energy_above_hull_meV_per_atom": 0, "magnetic_order": "none"}, "notes_on_the_results": {"notes": ["VASP then ran HSE06 on three of the defect's structures and on the perfect cell, with the atoms held. Those are the states that were stable in r²SCAN or might become so, and the hybrid hasn't tested any other charge. The valence-band top is the perfect cell's highest level, moved by r²SCAN's step from its k-point to the true top, and the gap of 1.3 eV is HSE06's by our DFT code. These values leave out spin–orbit coupling, which narrows the ground state's gap by 0.02 eV.", "As the Fermi level rises through the gap, the defect's charge goes from 0 to −2. (0/−2) lies 1.15 eV above the valence-band top and 0.12 eV below the conduction-band bottom. It takes more than one electron at once (negative U), and there the charge −1 lies 0.20 eV higher. No positive state was found to be stable in the gap.", "Counting from the valence-band top, the study from r²SCAN+rVV10's energies, in the same gap, has (0/−2) at 1.03 eV.", "At a charge of 0, its nearest Te (at first 2.85 Å away) moves about 0.3 Å inwards. At a charge of −2, one Te atom nearby moves 1.5 Å, to lie between two empty sites, and then has 1 Te at 2.80 Å.", "That near the conduction-band bottom, and at so high a charge, (0/−2) may not lie in the gap at all, given the error of the correction for the cell's size.", "The remaining notes are on the crystal's structure and ground state.", "Learned potentials relaxed some other structures of this formula and put them higher, and DFT didn't calculate them, so one may still be lower."]}, "run_times": {"this_property": ["Our DFT code, r²SCAN single point, 2 runs (20 atoms): 26 s (60 k-points) and 32 s (16 k-points) on 4 vCPUs.", "Our DFT code, r²SCAN single point with band energies, 2 runs (20 atoms, 36 k-points): 34 s (bands at 26 k-points) and 93 s (bands at 73 k-points) on 4 vCPUs (Intel Xeon 6975P-C).", "Our DFT code, HSE06 single point with band energies (20 atoms, 20 k-points, bands at 4 k-points): 6.3 min on 32 vCPUs (Intel Xeon).", "Our DFT code, r²SCAN single point with band energies (20 atoms, 32 k-points, bands at 4 k-points): 49 s on 4 vCPUs (Intel Xeon Platinum 8488C).", "Our DFT code, r²SCAN DFPT Γ-point phonons, permittivity and Born charges with their ground state (20 atoms, 36 k-points, 312-point k-mesh for the density and further k-points of its own for the field's response): 23 s on one H100 GPU.", "pydefect, finite-size charge corrections, 13 runs: 2 to 4 s each on 4 vCPUs (AMD EPYC), summing to 40 s.", "Its runs, timed or not, include those on the perfect crystal, and the semilocal search for the defect's structures."]}}